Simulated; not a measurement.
{"formula": "In3AlAs4", "space_group": "P-43m", "property": "point defect", "of": {"defect": "Sn on In's site"}, "method": {"name": "DD-RSH-CAM supercell at one k-point, with the atoms relaxed from where r²SCAN+rVV10 left them after a search in PBEsol, and corrected for its size, with r²SCAN+rVV10's changes of energy in a larger supercell of 96 atoms", "program": "VASP 6.6.1, with our DFT code for the band gap and the permittivities, and pydefect 0.10.1 for the correction", "known_error": "Seventeen donors' levels were 0.19 eV from measured ones on average, but the six deeper than 0.1 eV were 0.4 off and the worst 1.7; those tests had no larger supercell and no relaxation in the hybrid."}, "notes": ["Charges from +1 to −1 were calculated, in a supercell of 48 atoms whose images lie 10.3 Å apart. There, at one mean-value k-point, away from Γ, VASP relaxed ten defect structures with PBEsol, and then, with r²SCAN+rVV10, the best at each charge that the defect held. A relaxation stops, often at its first step in the second functional, once it is predicted to gain under 4 meV more in the first or 8 meV in the second, and that gain is counted. One that runs out of steps may have up to 50 meV left. The size correction (after Kumagai and Oba) uses a static permittivity of 13.6.", "A DX centre isn't ruled out, since the search has missed that deep state of charge −1 in other such donors. Only the nearest neighbours are listed, so longer bonds may be left out.", "A shallow level's depth isn't the hybrid's own, since the model takes its mass and permittivity from the study in r²SCAN."], "caution": "The crystal's structure or ground state is in some doubt; see the notes after the results.", "structure": {"cell": {"a": 5.972}, "sites": [["In", "3c", 0, 0.5, 0.5], ["Al", "1a", 0, 0, 0], ["As", "4e", 0.2391, 0.2391, 0.2391]], "relaxed_in": "r²SCAN+rVV10", "starting_structure": "an ordered model of a disordered alloy, made by putting other elements into a structure from the Materials Project or the Crystallography Open Database and relaxing it with the learned potential PET-OMat"}, "values": {"host_band_gap_eV": 1.14, "stable_charges": [1, 0], "further_charges_may_be_stable": true, "transition_levels": [{"charges": "+1/0", "above_valence_band_eV": 1.14, "below_conduction_band_eV": 0.0, "kind": "shallow donor"}]}, "ground_state": {"method": "r²SCAN+rVV10", "program": "our DFT code", "energy_above_hull_meV_per_atom": 8, "magnetic_order": "none"}, "notes_on_the_results": {"notes": ["VASP then relaxed the perfect cell and three of the defect's structures in DD-RSH-CAM, on the same lattice but without dispersion forces. The perfect cell's atoms hardly moved. The valence-band top is the perfect cell's highest level, moved by r²SCAN's step from its k-point to the true top, and the gap of 1.1 eV is DD-RSH-CAM's by our DFT code. DD-RSH-CAM's share of exact exchange falls from 100% at short range to 9% at long range, which is the inverse of the crystal's electronic permittivity, and is half way between at 0.4 Å.", "With r²SCAN+rVV10, VASP also relaxed the states that are stable or nearly so in a larger supercell, of 96 atoms whose images lie 14.6 Å apart, and corrected them likewise. That changed their energies by +0.01 eV at +1. DD-RSH-CAM wasn't run in that cell, and its energies at those charges are given the same changes.", "As the Fermi level rises through the gap, the defect's charge goes from +1 to 0. (+1/0) is shallow: no deeper state of its electron was found, and a hydrogen-like model with a calculated band mass of 0.076 free-electron masses binds it by under 0.01 eV. No negative state was found to be stable in the gap.", "Counting from the valence-band top, the study from r²SCAN+rVV10's energies, in HSE06's gap of 1.0 eV, has (+1/0) shallow, under 0.01 eV from the conduction-band bottom by a hydrogen-like model.", "At a charge of +1, it has 4 As at 2.62 Å, where In had 4 As at 2.63 Å.", "The defect's own relaxation in DD-RSH-CAM gained 0.00 eV at +1, 0.00 eV at 0 and 0.01 eV at −1.", "The remaining notes are on the crystal's structure and ground state.", "At its size, the gap in r²SCAN+rVV10 is typically 20 to 40% too narrow, by our tests, and can be under half the real one."]}, "run_times": {"this_property": ["Our DFT code, r²SCAN DFPT permittivity and Born charges with their ground state (8 atoms, 256 k-points, 256-point k-mesh for the density and further k-points of its own for the field's response): 22 s on 16 vCPUs (AMD EPYC).", "Our DFT code, RPA@r²SCAN dielectric matrix at one q-point with its ground state (8 atoms, 4 k-points, 888 empty bands, 150 eV screening cutoff): 10 s on 16 vCPUs (AMD EPYC).", "Our DFT code, DD-RSH-CAM single point (8 atoms, 5×5×5 k-mesh): 36 s on 16 vCPUs (AMD EPYC).", "Our DFT code, r²SCAN single point, 2 runs (8 atoms): 5 s (54 k-points) and 7 s (256 k-points) on 4 vCPUs (AMD EPYC).", "Our DFT code, r²SCAN single point with band energies, 3 runs (8 atoms): from 3 s (5×5×5 k-mesh, bands at 4 k-points) to 12 s (108 k-points, bands at 51 k-points) on 4 vCPUs (AMD EPYC), summing to 20 s.", "Our DFT code, HSE06 single point (8 atoms, 5×5×5 k-mesh): 27 s on 16 vCPUs (AMD EPYC).", "Our DFT code, r²SCAN DFPT Γ-point phonons, permittivity and Born charges with their ground state (8 atoms, 256 k-points, 256-point k-mesh for the density and further k-points of its own for the field's response): 51 s on 16 vCPUs (AMD EPYC).", "pydefect, finite-size charge corrections, 12 runs: 2 to 3 s each on 4 vCPUs (AMD EPYC), summing to 25 s.", "Its runs, timed or not, include those on the perfect crystal, and the semilocal search for the defect's structures."]}}